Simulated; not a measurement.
{"formula": "In2Ge2O7", "space_group": "Fd-3m", "property": "point defect", "of": {"defect": "Cl on O's site", "site": ["O", "48f", 0.4214, 0.125, 0.125]}, "method": {"name": "r²SCAN supercell at one k-point, searched from several starting structures in PBEsol, relaxed in VASP, given its energies by single points in our DFT code, corrected for its size, and set against HSE06's band edges", "program": "VASP 6.6.1 for the supercells' structures, with our DFT code for their energies, our DFT code for the band edges and the permittivity, and pydefect 0.10.1 for the correction", "known_error": "Twenty donors' levels were 0.15 eV from measured ones on average, but the seven deeper than 0.1 eV were 0.4 off and the worst 1.4; formation energies were 0.5 eV off for Schottky and Frenkel pairs, nearly all in halides, and a like calculation of neutral oxygen vacancies was 0.8 eV off. All those tests but the oxygen vacancies' had VASP's energies for the supercells, and not our DFT code's. The cells weren't relaxed again in our DFT code, which would usually change the energies only slightly."}, "notes": ["The remaining notes are on the crystal's structure and ground state.", "The gap of an oxide of Zn, Cd, In or tetravalent Sn in r²SCAN is often half the real one."], "caution": "Some of these results are doubtful; see the notes after them.", "values": {"host_band_gap_eV": 3.09, "stable_charges": [1, 0], "further_charges_may_be_stable": true, "transition_levels": [{"charges": "+1/0", "above_valence_band_eV": 3.08, "below_conduction_band_eV": 0.01, "kind": "shallow donor"}], "formation_energy_with_fermi_level_at_valence_band_top_eV": {"+1": -0.07, "0": 3.01}, "formation_energy_with_fermi_level_in_mid_gap_eV": 1.47, "growth_for_these_energies": {"favours_the_defect": "most", "chemical_potentials_from_elements_at_0_K_eV": {"Cl": -1.67, "O": -2.73}, "in_equilibrium_with": ["elemental Ge", "solid GeO₂ from the Materials Project", "solid InOCl from the Materials Project"]}}, "structure": {"origin_choice": 2, "cell": {"a": 9.738}, "sites": [["In", "16c", 0, 0, 0], ["Ge", "16d", 0.5, 0.5, 0.5], ["O", "8a", 0.125, 0.125, 0.125], ["O", "48f", 0.4214, 0.125, 0.125]], "relaxed_in": "r²SCAN", "starting_structure": "a calculated one from the Materials Project"}, "ground_state": {"method": "r²SCAN", "program": "our DFT code", "energy_above_hull_meV_per_atom": 0, "magnetic_order": "none"}, "notes_on_the_results": {"notes": ["Charges from +1 to −1 were calculated, in a supercell of 88 atoms whose images lie 9.7 Å apart. There, at one mean-value k-point, away from Γ, VASP relaxed ten defect structures with PBEsol, and then, with r²SCAN, the best at each charge that the defect held. A relaxation stops, often at its first step in the second functional, once it is predicted to gain under 4 meV more in the first or 8 meV in the second, and that gain is counted. One that runs out of steps may have up to 50 meV left. The size correction (after Kumagai and Oba) uses a static permittivity of 19.8. Of two sites it is on the one that is lowest at a charge of +1, by 1.63 eV in PBEsol. Its other charges were started only there, and on another site its levels may differ.", "Aligned by the mean electrostatic potential, HSE06's valence-band top lies 0.80 eV below r²SCAN's, and its conduction-band bottom 0.21 eV above r²SCAN's, whose gap is 2.07 eV with the supercell's settings. Unless it is said below, a deep level stays put while those edges move, so its depth changes by that edge's shift.", "The formation energies and levels are from single points in our DFT code with r²SCAN, at the same k-point, on the structures that VASP relaxed: the perfect cell's and the defect's at a charge of +1. The elements' energies are our DFT code's too, as the chemical potentials are. The structures, the spins, the orbitals that decide which states count and the band masses are VASP's. So are r²SCAN's own gap and band edges above.", "The level (+1/0) is shallow: no deeper state of its electron was found by a search that began in PBEsol, and a hydrogen-like model with a calculated band mass of 0.23 free-electron masses binds it by under 0.01 eV.", "At a charge of +1, it has 2 Ge at 2.24 Å, 2 In at 2.59 Å and 4 O at 2.60 Å, where O had 2 Ge at 1.88 Å, 2 In at 2.40 Å and 4 O at 2.52 Å.", "At a charge of −1 the extra electrons spread widely from each of the search's usual starting structures that settled in PBEsol, whose conduction band lies too low. So three distorted starting structures were relaxed again at a k-point where that band lies 1.35 eV higher. None gave a settled structure with those electrons localised in the gap. A DX centre isn't ruled out.", "Cl₂ and O₂ are taken as no richer than at 1000 K and 1 bar, and all else is at 0 K. With the Fermi level less than 0.07 eV above the valence-band top its energy is below zero, so it would form until it had pushed the Fermi level back. The supercell's shape and volume were held, and the strain around this Cl reaches its images, so the formation energies may be too high or too low.", "Only the nearest neighbours are listed, so longer bonds may be left out. HSE06 often makes so wide a gap too narrow, by a few tenths of an eV or, in the widest, by over 2 eV, so levels may lie further from one edge or both than is given, and one just inside the true gap may be missed. The edges' error also passes into the formation energies of charged states, and of those with a shallow or localised carrier."]}, "run_times": {"this_property": ["Our DFT code, r²SCAN single point, 3 runs: from 5 s (22 atoms, 4×4×4 k-mesh) to 44 s (88 atoms, 1 k-point) on 4 vCPUs, summing to 92 s.", "Our DFT code, HSE06 single point with band energies (22 atoms, 4×4×4 k-mesh, bands at 1 k-point): 37 s on 16 vCPUs (AMD EPYC).", "Our DFT code, r²SCAN single point with band energies (22 atoms, 5×5×5 k-mesh, bands at 4 k-points): 7 s on 4 vCPUs (AMD EPYC 9R45).", "Our DFT code, r²SCAN DFPT Γ-point phonons, permittivity and Born charges with their ground state (22 atoms, 4×4×4 k-mesh, further k-points of its own for the field's response): 2.2 min on 4 vCPUs (Intel Xeon).", "pydefect, finite-size charge corrections, 9 runs: 2 to 3 s each on 4 vCPUs (AMD EPYC), summing to 21 s.", "Its runs, timed or not, include those on the perfect crystal, and any on an element, but not those behind its hull of competing phases."]}}